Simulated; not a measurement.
{"formula": "SrCu2Sb2", "space_group": "P4/nmm", "property": "surface energy and work function", "of": {"face": "(1 1 2)", "termination": "CuSb, with Sr2Cu2Sb2 at 0.66 Å beneath it as cut"}, "method": {"name": "r²SCAN on a slab", "program": "dft", "known_error": "In our r²SCAN tests, work functions were 0.2 eV too low on average and up to 0.7 (37 faces of 16 crystals), and five elements' mean surface energies within 21% of measurement; compounds' are untested."}, "notes": ["The surface stress is rough: in our test on one face of a metal, it went from 0.8 to 1.9 N/m with the mesh and the thickness.", "The slab is bare and stoichiometric. A learned potential (PET-OMat) chose its cut and starting positions, from which r²SCAN relaxed it. A reconstruction may have been missed, and no other thickness was tried.", "The values leave out spin–orbit coupling."], "caution": "The crystal's structure or ground state is in some doubt; see the notes after the results.", "values": {"surface_energy_J_per_m2": 0.55, "work_function_eV": 4.05, "tensile_surface_stress_averaged_over_directions_N_per_m": 0.7, "outer_atoms_move_out_from_slab_middle_A": {"Cu": -0.39, "Sb": 0.01}}, "structure": {"origin_choice": 2, "cell": {"a": 4.557, "c": 10.802}, "sites": [["Sr", "2c", 0.25, 0.25, 0.2372], ["Cu", "2a", 0.75, 0.25, 0], ["Cu", "2c", 0.25, 0.25, 0.6328], ["Sb", "2b", 0.75, 0.25, 0.5], ["Sb", "2c", 0.25, 0.25, 0.8707]], "relaxed_in": "r²SCAN", "starting_structure": "a calculated one from the Materials Project", "slab": {"atoms": 40, "thickness_A": 11.1, "surface_cell": {"a": 6.44, "b": 12.58, "gamma": 90.0}}}, "ground_state": {"method": "r²SCAN", "program": "dft", "energy_above_hull_meV_per_atom": 0, "magnetic_order": "none"}, "notes_on_the_results": {"notes": ["The cut breaks 9.9 Cu–Sb (2.67 to 2.69 Å), 9.9 Sr–Cu (3.43 to 3.51 Å), 9.9 Sr–Sb (3.43 to 3.64 Å) and 2.5 Sb–Sb (3.22 Å) bonds per nm², besides 2.5 Cu–Cu (3.22 Å) contacts, for the two new faces together.", "The remaining notes are on the crystal's structure and ground state.", "Learned potentials relaxed some other structures of this formula and put them higher, and DFT didn't calculate them, so one may still be lower."]}, "run_times": {"this_property": ["The learned potential PET-OMat, first guess at the structure, which DFT may not use (10 atoms): 8 s on 4 vCPUs (AMD EPYC).", "The learned potential PET-OMat, screening and relaxations of candidate slabs, 3 runs (at most 112 atoms): from 37 s (1 face) to 9.7 min (13 faces) on 16 vCPUs (AMD EPYC), summing to 11 min.", "r²SCAN relaxation in a fixed cell, 3 runs (cell with vacuum): from 13 s (10 atoms, 64 k-points, 4 steps) to 61 s (40 atoms, 18 k-points, 5 steps) on 16 vCPUs (AMD EPYC), summing to 2.0 min.", "r²SCAN single point, 5 runs: from 13 s (10 atoms, 864 k-points) to 67 s (40 atoms, 45 k-points, cell with vacuum) on 16 vCPUs (AMD EPYC), summing to 2.9 min.", "r²SCAN single point (10 atoms, 144 k-points, cell with vacuum): 23 s on 4 vCPUs (AMD EPYC).", "Together these used 4.3 vCPU-hours.", "These runs were for 3 cuts of its faces together."]}}